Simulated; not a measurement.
{"formula": "C14H12O2Se", "space_group": "C2/c", "property": "band gap under pressure", "method": {"name": "r²SCAN+rVV10, from cells of slightly less and more volume with the shape and atoms relaxed, at 0 K", "program": "dft", "known_error": "In our tests of r²SCAN on nine mostly stiff crystals without moments, the gap's dE/d ln V was on average 1.0 eV from the measured one and its dE/dP 7 meV per GPa, though a soft crystal's error per GPa can be many times that."}, "notes": ["Its molecules, chains or layers are only weakly bound to one another, so the modulus, and any slope per GPa, is rough.", "The remaining notes are on the crystal's structure and ground state.", "In a crystal of molecules, the gap in r²SCAN+rVV10 was typically 35 to 45% narrower than by G₀W₀ in our tests."], "caution": "Some of these results are doubtful; see the notes after them.", "values": {"gap_slope_with_pressure_meV_per_GPa": -102, "gap_slope_with_log_volume_eV": 1.38, "least_direct_gap_slope_with_log_volume_eV": 0.72, "hydrostatic_bulk_modulus_GPa": 13.5}, "structure": {"cell": {"a": 10.835, "b": 11.367, "c": 9.137, "beta": 93.56}, "sites": [["C", "8f", 0.0144, 0.2078, 0.0287], ["C", "8f", 0.1023, 0.165, 0.5504], ["C", "8f", 0.1262, 0.2083, 0.691], ["C", "8f", 0.1867, 0.0876, 0.494], ["C", "8f", 0.1853, 0.3986, 0.2806], ["C", "8f", 0.2072, 0.444, 0.4215], ["C", "8f", 0.2308, 0.1785, 0.7777], ["H", "8f", 0.0043, 0.2333, 0.3591], ["H", "8f", 0.0832, 0.1361, 0.0367], ["H", "8f", 0.1027, 0.4227, 0.214], ["H", "8f", 0.1415, 0.5045, 0.4655], ["H", "8f", 0.1703, 0.053, 0.3837], ["H", "8f", 0.2472, 0.2137, 0.8871], ["O", "8f", 0.0587, 0.3063, 0.9556], ["Se", "4e", 0, 0.6839, 0.25]], "relaxed_in": "r²SCAN+rVV10", "starting_structure": "a measured one from the Crystallography Open Database"}, "ground_state": {"method": "r²SCAN+rVV10", "program": "dft", "energy_above_hull_meV_per_atom": 254, "band_gap_eV": 4.04, "magnetic_order": "none"}, "notes_on_the_results": {"notes": ["With 2% less and more volume (steps of 0.02 in ln V), and the shape and atoms relaxed, the pressure changes by +0.30 and −0.24 GPa, which is a bulk modulus of 13.5 GPa. Each 1% of volume changes a by 0.08%, b by 0.54% and c by 0.38%, and the angles too.", "The r²SCAN+rVV10 gap changes by −29 meV when squeezed and by +26 meV when stretched, so dE/d ln V is 1.38 eV and dE/dP is −102.1 meV per GPa.", "The least direct gap changes by −18 meV when squeezed and by +11 meV when stretched, so its dE/d ln V is 0.72 eV and its dE/dP is −53.5 meV per GPa. The two sides differ, so that slope is rough.", "A slope of under 1 eV in the volume is within the method's error, so even its sign is unsure."]}, "run_times": {"this_property": ["r²SCAN+rVV10 relaxation in a fixed cell, 9 runs (58 atoms, 72 k-points): from 33 s (1 step) to 1.8 min (7 steps) on 16 vCPUs (Intel Xeon), summing to 9.8 min.", "r²SCAN+rVV10 single point with band energies, 3 runs (58 atoms, 24 k-points, bands at 33 k-points): 21 to 31 s each on 16 vCPUs (Intel Xeon), summing to 78 s.", "Together these used 3.0 vCPU-hours."]}}